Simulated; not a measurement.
{"formula": "Sr3SiO5", "space_group": "P4/ncc", "property": "band gap under pressure", "method": {"name": "r²SCAN, from cells of slightly less and more volume with the shape and atoms relaxed, at 0 K", "program": "dft", "known_error": "In our tests of r²SCAN on nine mostly stiff crystals without moments, the gap's dE/d ln V was on average 1.0 eV from the measured one and its dE/dP 7 meV per GPa, though a soft crystal's error per GPa can be many times that."}, "notes": ["The remaining notes are on the crystal's structure and ground state.", "The gap in r²SCAN is typically 20 to 30% too narrow, by our tests."], "caution": "The crystal's structure or ground state is in some doubt; see the notes after the results.", "values": {"gap_slope_with_pressure_meV_per_GPa": 81.5, "gap_slope_with_log_volume_eV": -4.8, "least_direct_gap_slope_with_log_volume_eV": -4.85, "hydrostatic_bulk_modulus_GPa": 58.9}, "structure": {"origin_choice": 2, "cell": {"a": 6.956, "c": 10.788}, "sites": [["Sr", "4c", 0.25, 0.25, 0.0088], ["Sr", "8f", 0.0614, 0.9386, 0.25], ["Si", "4b", 0.75, 0.25, 0], ["O", "4c", 0.25, 0.25, 0.2798], ["O", "16g", 0.0911, 0.6521, 0.4079]], "relaxed_in": "r²SCAN", "starting_structure": "a measured one from the Crystallography Open Database"}, "ground_state": {"method": "r²SCAN", "program": "dft", "energy_above_hull_meV_per_atom": 6, "band_gap_eV": 4.65, "magnetic_order": "none"}, "notes_on_the_results": {"notes": ["With 2% less and more volume (steps of 0.02 in ln V), and the shape and atoms relaxed, the pressure changes by +1.26 and −1.09 GPa, which is a bulk modulus of 58.9 GPa. Each 1% of volume changes a by 0.48% and c by 0.04%.", "The r²SCAN gap changes by +96 meV when squeezed and by −96 meV when stretched, so dE/d ln V is −4.80 eV and dE/dP is 81.5 meV per GPa.", "The least direct gap changes by +96 meV when squeezed and by −98 meV when stretched, so its dE/d ln V is −4.85 eV and its dE/dP is 82.3 meV per GPa.", "The remaining notes are on the crystal's structure and ground state.", "Learned potentials relaxed some other structures of this formula and put them higher, and DFT didn't calculate them, so one may still be lower."]}, "run_times": {"this_property": ["r²SCAN relaxation in a fixed cell, 5 runs (36 atoms, 72 k-points): from 10 s (1 step) to 1.8 min (6 steps) on 16 vCPUs, summing to 4.2 min.", "r²SCAN single point with band energies, 3 runs (36 atoms, 36 k-points, bands at 21 k-points): 11 to 30 s each on 16 vCPUs, summing to 55 s.", "Together these used 83 vCPU-minutes."]}}